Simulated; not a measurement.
{"formula": "Au3SbS3", "space_group": "R3c", "property": "point defect", "of": {"defect": "P on S's site"}, "method": {"name": "r²SCAN supercell at one k-point, searched from several starting structures in PBEsol, corrected for its size, and set against HSE06's band edges", "program": "VASP 6.6.1, with our DFT code for the band edges and the permittivity, and pydefect 0.10.1 for the correction", "known_error": "Twenty-four acceptors' levels were 0.26 eV from measured ones on average, and mostly too deep; formation energies were 0.5 eV off for Schottky and Frenkel pairs, nearly all in halides, and a like calculation of neutral oxygen vacancies was 0.8 eV off."}, "notes": ["Charges from +1 to −3 were calculated, in a supercell of 56 atoms whose images lie 11.0 Å apart. There, at one mean-value k-point, away from Γ, VASP relaxed 17 defect structures with PBEsol, and then, with r²SCAN, the best at each charge that the defect held. A relaxation stops, often at its first step in the second functional, once it is predicted to gain under 4 meV more in the first or 8 meV in the second, and that gain is counted. One that runs out of steps may have up to 50 meV left. The size correction (after Kumagai and Oba) uses a static permittivity of 11.7 to 12.6 by axis.", "The remaining notes are on the crystal's structure and ground state.", "The gap in r²SCAN is typically 20 to 30% too narrow, by our tests."], "caution": "Some of these results are doubtful; see the notes after them.", "values": {"host_band_gap_eV": 2.01, "stable_charges": [1, 0, -1], "transition_levels": [{"charges": "+1/0", "above_valence_band_eV": 0.44, "below_conduction_band_eV": 1.57}, {"charges": "0/-1", "above_valence_band_eV": 1.02, "below_conduction_band_eV": 0.99}], "formation_energy_with_fermi_level_at_valence_band_top_eV": {"+1": 0.6, "0": 1.04, "-1": 2.06, "-3": 6.68}, "formation_energy_with_fermi_level_in_mid_gap_eV": 1.04, "growth_for_these_energies": {"favours_the_defect": "most", "chemical_potentials_from_elements_at_0_K_eV": {"P": -0.35, "S": -0.34}, "in_equilibrium_with": ["elemental Au", "solid Au₂S from the Materials Project", "solid Sb₂S₃ from the Materials Project", "solid SbPS₄ from the Materials Project"]}, "unpaired_electrons": {"+1": 0, "0": 1, "-1": 0}, "capture_of_a_carrier": {"charge_before": -1, "captures": "hole", "zero_phonon_line_eV": 1.02, "relaxation_energy_eV": 0.18, "mean_phonon_energy_meV": 19, "huang_rhys_factor": 9.6, "classical_barrier_to_nonradiative_capture_eV": 0.97, "emission_peak_if_radiative_eV": 0.84, "emission_width_at_300_K_eV": 0.23}}, "structure": {"cell": {"a": 10.952, "c": 9.267}, "sites": [["Au", "18b", 0.0628, 0.281, 0], ["Sb", "6a", 0, 0, 0.3147], ["S", "18b", 0.2102, 0.4445, 0.831]], "relaxed_in": "r²SCAN", "starting_structure": "a guess, made by putting other elements into another crystal's structure, and relaxing or resizing it with learned potentials"}, "ground_state": {"method": "r²SCAN", "program": "our DFT code", "energy_above_hull_meV_per_atom": 3, "magnetic_order": "none"}, "notes_on_the_results": {"notes": ["Aligned by the mean electrostatic potential, HSE06's valence-band top lies 0.34 eV below r²SCAN's, and its conduction-band bottom 0.13 eV above r²SCAN's, whose gap is 1.54 eV with the supercell's settings. These values leave out spin–orbit coupling, which narrows the ground state's gap by 0.09 eV. Unless it is said below, a deep level stays put while those edges move, so its depth changes by that edge's shift.", "At a charge of −1, it has 3 Au at 2.29 to 2.64 Å and 1 Sb at 2.55 Å, where S had 2 Au at 2.32 Å and 1 Sb at 2.53 Å. At a charge of 0, with one unpaired electron and 51% of the atoms' spin on one P and one Au, it has 3 Au at 2.29 to 2.59 Å and 1 Sb at 2.59 Å, where S had 2 Au at 2.32 Å and 1 Sb at 2.53 Å. At a charge of +1, it has 3 Au at 2.28 to 2.48 Å and 1 Sb at 2.65 Å, where S had 2 Au at 2.32 Å and 1 Sb at 2.53 Å, and lies 0.3 Å off the site.", "These energies put the crystal 3 meV per atom above its competing phases of other formulas, which is within the functional's error, so it is taken as level with them, which narrows the chemical potentials' range or fixes them.", "At a charge of −1 the defect can capture a hole from the valence-band top, which frees 1.02 eV. The atoms then move, by 5.1 amu^½ Å in mass-weighted distance, and give 0.18 eV to phonons, so the emission peaks at 0.84 eV. Of that relaxation, 0.03 eV is the correction for the cell's size, mostly for the ions' polarisation beyond it. The motion and its forces are only those within the cell. By the forces that set off that motion, the phonons' mean energy is 19 meV, and so the Huang–Rhys factor is 9.6. That makes the band 0.14 eV wide at half its height in the cold, and 0.23 eV at 300 K. The two states' parabolas cross 0.97 eV up, which is the classical barrier to capture without light. Any error in HSE06's gap passes into these energies. Stiff modes rule the phonons' mean energy, so the Huang–Rhys factor is a lower bound. In our tests in GaN, this method's emission peaks were 0.15 to 0.9 eV too low.", "At a charge of −3, where it isn't stable, the last carriers may be the band's own, which only so small a cell holds near the defect. Only the nearest neighbours are listed, so longer bonds may be left out.", "The remaining notes are on the crystal's structure and ground state.", "Learned potentials relaxed some other structures of this formula and put them higher, and DFT didn't calculate them, so one may still be lower."]}, "run_times": {"this_property": ["Our DFT code, r²SCAN single point (14 atoms, 54 k-points): 14 s on 4 vCPUs (Intel Xeon).", "Our DFT code, HSE06 single point with band energies (14 atoms, 54 k-points, bands at 4 k-points): 2.9 min on 16 vCPUs (Intel Xeon).", "Our DFT code, r²SCAN single point with band energies (14 atoms, 4×4×4 k-mesh, bands at 4 k-points): 12 s on 4 vCPUs (Intel Xeon).", "Our DFT code, r²SCAN DFPT Γ-point phonons, permittivity and Born charges with their ground state (14 atoms, 54 k-points, further k-points of its own for the field's response): 61 s on 16 vCPUs (AMD EPYC).", "pydefect, finite-size charge corrections, 18 runs: 1 to 3 s each on 4 vCPUs (AMD EPYC), summing to 41 s.", "Its runs, timed or not, include those on the perfect crystal, and any on an element, but not those behind its hull of competing phases."]}}